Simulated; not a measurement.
{"formula": "Bi(HSeO3)(SeO3)", "space_group": "Cc", "property": "point defect", "of": {"defect": "interstitial O"}, "method": {"name": "HSE06 supercell at one k-point, with the atoms held where r²SCAN+rVV10 left them after a search in PBEsol, and corrected for its size", "program": "VASP 6.6.1, with our DFT code for the band gap and the permittivities, and pydefect 0.10.1 for the correction", "known_error": "This sort of defect wasn't checked systematically, but donors' levels deeper than 0.1 eV were 0.3 eV from measured ones on average, and anion vacancies' 0.5 eV."}, "notes": ["Only a few of its possible places were calculated, so a lower one may have been missed. Only the nearest neighbours are listed, so longer bonds may be left out.", "In such a compound of Bi, HSE06's gap may be too wide as well as too narrow, and the levels' depths err with it.", "The remaining notes are on the crystal's structure and ground state.", "Without spin–orbit coupling, a wide gap in r²SCAN+rVV10 of an oxide of Bi is typically within about 10% of the measured edge of absorption.", "With spin–orbit coupling a gap in r²SCAN+rVV10 is usually too narrow, so it needn't be nearer the real one than the gap without."], "caution": "Some of these results are doubtful; see the notes after them.", "structure": {"cell": {"a": 5.483, "b": 7.547, "c": 13.939, "beta": 89.24}, "sites": [["Bi", "4a", 0, 0.1936, 0], ["H", "4a", -0.0843, 0.1082, 0.7994], ["Se", "4a", 0.456, 0.0667, 0.1404], ["Se", "4a", 0.478, 0.3081, 0.822], ["O", "4a", 0.2599, 0.2468, 0.3576], ["O", "4a", 0.2215, 0.3257, 0.6235], ["O", "4a", 0.3267, 0.3543, 0.9256], ["O", "4a", 0.2435, 0.2313, 0.1299], ["O", "4a", 0.4093, -0.0261, 0.0276], ["O", "4a", 0.5592, 0.5278, 0.789]], "relaxed_in": "r²SCAN+rVV10", "starting_structure": "a calculated one from the Materials Project"}, "values": {"host_band_gap_eV": 4.88, "stable_charges": [0, -2], "further_charges_may_be_stable": true, "transition_levels": [{"charges": "0/-2", "above_valence_band_eV": 2.53, "below_conduction_band_eV": 2.35}]}, "ground_state": {"method": "r²SCAN+rVV10", "program": "our DFT code", "energy_above_hull_meV_per_atom": 27, "magnetic_order": "none"}, "notes_on_the_results": {"notes": ["Charges from 0 to −2 were calculated, in a supercell of 120 atoms whose images lie 11.0 Å apart. There, at one k-point, VASP relaxed nine defect structures with PBEsol, and then, with r²SCAN+rVV10, the best at each charge that the defect held. A relaxation stops, often at its first step in the second functional, once it is predicted to gain under 4 meV more in the first or 8 meV in the second, and that gain is counted. One that runs out of steps may have up to 50 meV left. The size correction (after Kumagai and Oba) uses a static permittivity of 8.6 to 18.9 by axis.", "VASP then ran HSE06 on four of the defect's structures and on the perfect cell, with the atoms held. Those are the states that were stable in r²SCAN or might become so, and the hybrid hasn't tested any other charge. The valence-band top is the perfect cell's highest level, moved by r²SCAN's step from its k-point to the true top, and the gap of 4.9 eV is HSE06's by our DFT code. These values leave out spin–orbit coupling, which narrows the ground state's gap by 0.75 eV.", "As the Fermi level rises through the gap, the defect's charge goes from 0 to −2. (0/−2) lies 2.53 eV above the valence-band top and 2.35 eV below the conduction-band bottom. It takes more than one electron at once (negative U), and there the charge −1 lies 0.70 eV higher. No positive state was found to be stable in the gap.", "Counting from the valence-band top, the study from r²SCAN+rVV10's energies, in the same gap, has (0/−2) at 2.32 eV.", "At a charge of −2, it has 1 Se at 1.69 Å. At a charge of 0, it has 1 Se at 1.61 Å, and one O atom has moved 0.8 Å away from it.", "At a charge of −2, HSE06 leaves a force of 0.8 eV/Å, net of any in the perfect cell, on an atom, so that state might gain up to some tenths of an eV by relaxing.", "No run was made at a positive charge, since the search stops where PBEsol shows no level of the defect's own for more holes, so such a state isn't ruled out.", "The remaining notes are on the crystal's structure and ground state.", "The crystal's relaxation moved far from the starting structure."]}, "run_times": {"this_property": ["Our DFT code, r²SCAN single point (20 atoms, 30 k-points): 12 s on 4 vCPUs (Intel Xeon).", "Our DFT code, r²SCAN single point (20 atoms, 144 k-points): 11 s on 16 vCPUs (Intel Xeon).", "Our DFT code, r²SCAN single point with band energies, 2 runs (20 atoms, 30 k-points): 17 s (bands at 45 k-points) and 68 s (bands at 79 k-points) on 16 vCPUs (Intel Xeon).", "Our DFT code, r²SCAN single point with band energies, 2 runs (20 atoms): 22 s (30 k-points, bands at 15 k-points) and 26 s (72 k-points, bands at 4 k-points) on 4 vCPUs (Intel Xeon).", "Our DFT code, HSE06 single point with band energies (20 atoms, 30 k-points, bands at 4 k-points): 14 min on 16 vCPUs (Intel Xeon).", "Our DFT code, r²SCAN DFPT Γ-point phonons, permittivity and Born charges with their ground state (20 atoms, 30 k-points, 144-point k-mesh for the field's response in a reduced basis): 16 min on 16 vCPUs (Intel Xeon).", "pydefect, finite-size charge corrections, 14 runs: 2 to 10 s each on 4 vCPUs (Intel Xeon), summing to 51 s.", "Its runs, timed or not, include those on the perfect crystal, and the semilocal search for the defect's structures."]}}